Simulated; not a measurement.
{"formula": "CsOH", "space_group": "Cmc2_1", "property": "relaxed structure and ground state", "method": {"name": "PBE+D3", "program": "dft", "in_general": "The crystal is relaxed with density functional theory in a plane-wave PAW code, using PBE+D3, with spin. That is PBE, a GGA functional, with the D3(BJ) correction for dispersion forces. DFT starts from a learned potential's guess (PET-MAD or PET-OMat) where that lies near the starting structure, and from the starting structure too where the guess goes far. A few collinear magnetic orders are tried wherever a moment survives, and the relaxation keeps the starting symmetry unless such an order lowers it. All this is at 0 K, for perfectly ordered crystals, without zero-point energy, spin–orbit coupling or a Hubbard U.", "caveats": ["At room temperature it is in Cmcm, with each H in one of two places at random. This is an ordered model of it."]}, "structure": {"cell": {"a": 4.377, "b": 11.434, "c": 4.459}, "sites": [["Cs", "4a", 0, 0.1389, 0], ["O", "4a", 0, 0.406, 0.0369], ["H", "4a", 0, 0.4656, 0.8786]], "relaxed_in": "PBE+D3", "starting_structure": "a calculated one from the Materials Project", "before_relaxation": {"space_group": "Cmc2_1", "cell": {"a": 4.322, "b": 11.383, "c": 4.504}, "sites": [["Cs", "4a", 0, 0.1384, 0], ["O", "4a", 0, 0.4083, 0.0287], ["H", "4a", 0, 0.467, 0.8709]]}}, "values": {"volume_Å3_per_atom": 18.6, "density_g_per_cm3": 4.46, "formation_energy_eV_per_atom": -1.368, "band_gap_eV": 3.83, "least_direct_gap_eV": 3.83, "magnetic_order": "none"}, "notes_on_the_results": {"notes": ["Relaxed CsOH: space group Cmc2_1, 6 atoms in the primitive cell, 18.60 Å³ per atom, 4.46 g/cm³", "Neighbours: Cs has 7 O at 3.05 to 3.45 Å. O has 1 H at 0.98 Å and 7 Cs at 3.05 to 3.45 Å. H has 1 O at 0.98 Å, and faces 1 O at 2.12 Å (O–H···O 180°). The shortest Cs–Cs distance is 3.88 Å.", "The strongest bonds, judged by their lengths, form a three-dimensional network, which would be layers without the Cs–O bonds of 3.45 Å or more.", "Formation energy: −1.368 eV per atom, from bcc Cs (space group Im-3m), O₂ molecules and H₂ molecules.", "Magnetism: no moments survive from a start with parallel spins.", "Band gap (PBE+D3): 3.83 eV, direct, at Γ."]}, "run_times": {"this_calculation": ["PBE+D3 single point, 2 runs (6 atoms): 7 s (96 k-points, spin-polarised) and 8 s (420 k-points) on 4 vCPUs (Intel Xeon).", "PBE+D3 relaxation (6 atoms, 96 k-points, 6 steps): 9 s on 4 vCPUs (Intel Xeon).", "PBE+D3 single point with band energies, 2 runs (6 atoms, 96 k-points): 4 s (bands at 14 k-points) and 8 s (bands at 104 k-points) on 4 vCPUs (Intel Xeon).", "s-dftd3, D3 dispersion energies at several volumes (6 atoms): 1 s on 4 vCPUs (AMD EPYC).", "Together these used 2.5 vCPU-minutes."]}}